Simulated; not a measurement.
{"formula": "SbAsO3", "space_group": "P2_1/c", "property": "point defect", "of": {"defect": "O vacancy", "site": ["O", "4e", 0.1369, 0.2102, 0.5687]}, "method": {"name": "HSE06 supercell at one k-point, with the atoms held where r²SCAN+rVV10 left them after a search in PBEsol, and corrected for its size", "program": "VASP 6.6.1, with our DFT code for the band gap and the permittivities, and pydefect 0.10.1 for the correction", "known_error": "Seven anion vacancies' levels were 0.5 eV from measured ones on average."}, "notes": ["Charges from +2 to −4 were calculated, in a supercell of 80 atoms whose images lie 10.2 Å apart. There, at one mean-value k-point, away from Γ, VASP relaxed 22 defect structures with PBEsol, and then, with r²SCAN+rVV10, the best at each charge that the defect held. A relaxation stops, often at its first step in the second functional, once it is predicted to gain under 4 meV more in the first or 8 meV in the second, and that gain is counted. One that runs out of steps may have up to 50 meV left. The size correction (after Kumagai and Oba) uses a static permittivity of 7.3 to 11.3 by axis. Of three sites it is on the one that is lowest at a charge of +2, by 0.12 and 0.56 eV in PBEsol. Its other charges were started only there, and on another site its levels may differ.", "The remaining notes are on the crystal's structure and ground state.", "The gap in r²SCAN+rVV10 is typically 20 to 30% too narrow, by our tests."], "caution": "Some of these results are doubtful; see the notes after them.", "structure": {"cell": {"a": 4.553, "b": 13, "c": 6.735, "beta": 127.26}, "sites": [["Sb", "4e", 0.1846, 0.1444, 0.1772], ["As", "4e", 0.2801, 0.094, 0.7442], ["O", "4e", 0.0162, 0.5935, 0.6658], ["O", "4e", 0.1369, 0.2102, 0.5687], ["O", "4e", 0.3452, 0.6396, 0.4526]], "relaxed_in": "r²SCAN+rVV10", "starting_structure": "a measured one from the Crystallography Open Database"}, "values": {"host_band_gap_eV": 4.5, "stable_charges": [2, 0, -2], "further_charges_may_be_stable": true, "transition_levels": [{"charges": "+2/0", "above_valence_band_eV": 1.69, "below_conduction_band_eV": 2.81}, {"charges": "0/-2", "above_valence_band_eV": 3.76, "below_conduction_band_eV": 0.74}]}, "ground_state": {"method": "r²SCAN+rVV10", "program": "our DFT code", "energy_above_hull_meV_per_atom": 0, "magnetic_order": "none"}, "notes_on_the_results": {"notes": ["VASP then ran HSE06 on seven of the defect's structures and on the perfect cell, with the atoms held. Those are the states that were stable in r²SCAN or might become so, and the hybrid hasn't tested any other charge. The valence-band top is the perfect cell's highest level, moved by r²SCAN's step from its k-point to the true top, and the gap of 4.5 eV is HSE06's by our DFT code. These values leave out spin–orbit coupling, which narrows the ground state's gap by 0.03 eV.", "The study in r²SCAN has these doubts. A charge more negative than −2 would be unusual for this defect, and isn't counted. Whether a charge more negative than −2 is stable isn't known, since that turns on an energy that this method can't give. The hybrid ran only on its structures, so a level beside a charge of −3 isn't settled here either.", "As the Fermi level rises through the gap, the defect's charge seems to go from +2 to 0, then −2, then −4. (+2/0) lies 1.69 eV above the valence-band top and 2.81 eV below the conduction-band bottom. It takes more than one electron at once (negative U), and there the charge +1 lies 0.31 eV higher. (0/−2) lies 3.76 eV above the valence-band top and 0.74 eV below the conduction-band bottom. It takes more than one electron at once (negative U), and there the charge −1 lies 0.45 eV higher. (−2/−4) isn't settled, and came out 4.43 eV above the valence-band top and 0.07 eV below the conduction-band bottom. It takes more than one electron at once, but there the charge −3 lies 0.04 eV higher, so near that a negative U isn't shown.", "Counting from the valence-band top, the study from r²SCAN+rVV10's energies, in the same gap, has (+2/0) at 1.58 eV; (0/−2) at 3.67 eV; (−2/−3) at 4.24 eV; (−3/−4) at 4.27 eV. Not all of that study's levels are settled.", "At a charge of +2, its nearest As (at first 1.78 Å away) moves about 0.55 Å outwards, and its nearest Sb (at first 1.99 Å away) moves about 0.7 Å outwards. At a charge of 0, its nearest As (at first 1.78 Å away) moves about 0.4 Å inwards, and its nearest Sb (at first 1.99 Å away) moves about 0.1 Å inwards. At a charge of −2, one As atom nearby moves 1.1 Å towards the site, and then has 1 O at 1.93 Å. At a charge of −4, one As atom nearby moves 1.5 Å, into the empty site, and then has 2 Sb at 2.46 to 2.68 Å and 2 O at 2.85 to 3.00 Å.", "That near the conduction-band bottom, and at so high a charge, (−2/−4) may not lie in the gap at all, given the error of the correction for the cell's size. At a charge of −4 the defect has more electrons than its kind usually holds. The extra electrons may be trapped on the host's atoms beside it, and no run shows whether they would be lower if trapped far away.", "At a charge of −4 it has in effect become As on O's site beside a vacancy of As. No barrier to that change was calculated, so a plain vacancy may persist, with other levels. Only the nearest neighbours are listed, so longer bonds may be left out.", "HSE06 often makes so wide a gap too narrow, by a few tenths of an eV or, in the widest, by over 2 eV, so levels may lie further from one edge or both than is given, and one just inside the true gap may be missed."]}, "run_times": {"this_property": ["Our DFT code, r²SCAN single point (20 atoms, 30 k-points): 13 s on 4 vCPUs (AMD EPYC).", "Our DFT code, r²SCAN single point (20 atoms, 112 k-points): 9 s on 16 vCPUs (AMD EPYC).", "Our DFT code, r²SCAN single point with band energies, 2 runs (20 atoms, 30 k-points): 9 s (bands at 48 k-points) and 10 s (bands at 83 k-points) on 16 vCPUs (AMD EPYC).", "Our DFT code, r²SCAN single point with band energies, 2 runs (20 atoms): 17 s (30 k-points, bands at 20 k-points) and 18 s (72 k-points, bands at 4 k-points) on 4 vCPUs (AMD EPYC).", "Our DFT code, HSE06 single point with band energies (20 atoms, 16 k-points, bands at 3 k-points): 73 s on 16 vCPUs (AMD EPYC).", "Our DFT code, r²SCAN DFPT Γ-point phonons, permittivity and Born charges with their ground state (20 atoms, 30 k-points, further k-points of its own for the field's response): 62 s on 16 vCPUs (AMD EPYC).", "pydefect, finite-size charge corrections, 30 runs: 2 to 3 s each on 4 vCPUs, summing to 79 s.", "Its runs, timed or not, include those on the perfect crystal, and the semilocal search for the defect's structures."]}}